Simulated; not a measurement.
{"formula": "Na3B6O10Cl", "space_group": "P2_12_12_1", "property": "Bader charges", "method": {"name": "r²SCAN, with Bader's analysis of the density", "program": "our DFT code", "known_error": "In our tests on over 100 crystals, our DFT code's and VASP's mean charges of an element differed by 0.01 e in the median, and by about 0.3 e at most, in perchlorates, where our DFT code's match a calculation with all the electrons."}, "notes": ["A Bader charge is not an oxidation state: in a salt it's usually smaller, and in an alloy it also counts how the atoms share the space.", "Our own script averages the atoms' charges, and gives any maximum of the density on a bond between two like atoms of a non-metal or metalloid to those atoms.", "The remaining notes are on the crystal's structure and ground state.", "The gap in r²SCAN is typically 20 to 30% too narrow, by our tests."], "structure": {"cell": {"a": 7.454, "b": 9.893, "c": 12.788}, "sites": [["Na", "4a", 0.028, 0.2388, 0.2535], ["Na", "4a", 0.0556, 0.2081, 0.7577], ["Na", "4a", 0.0907, 0.9919, 0.0638], ["B", "4a", 0.0137, 0.7281, 0.9744], ["B", "4a", 0.0271, 0.265, 0.9794], ["B", "4a", 0.1203, 0.4973, 0.9325], ["B", "4a", 0.2407, 0.6306, 0.5893], ["B", "4a", 0.2538, 0.3684, 0.5907], ["B", "4a", 0.2555, 0.5, 0.7568], ["O", "4a", -0.0032, 0.1138, 0.5845], ["O", "4a", 0.0201, 0.3735, 0.9145], ["O", "4a", 0.0648, 0.6497, 0.5435], ["O", "4a", 0.0749, 0.3432, 0.5522], ["O", "4a", 0.1205, 0.7374, 0.0617], ["O", "4a", 0.1356, 0.2598, 0.066], ["O", "4a", 0.1843, 0.4991, 0.0449], ["O", "4a", 0.23, 0.6186, 0.7033], ["O", "4a", 0.2242, 0.4961, 0.363], ["O", "4a", 0.2425, 0.6213, 0.2052], ["Cl", "4a", 0.1745, 0.9793, 0.2766]], "relaxed_in": "r²SCAN", "starting_structure": "a measured one from the Crystallography Open Database"}, "values": {"mean_charges_e": {"Na": 0.9, "B": 2.44, "O": -1.65, "Cl": -0.86}, "mean_basin_volumes_Å3": {"Na": 9.3, "B": 1.4, "O": 15.6, "Cl": 39.4}}, "ground_state": {"method": "r²SCAN", "program": "our DFT code", "energy_above_hull_meV_per_atom": 0, "magnetic_order": "none"}, "run_times": {"this_property": ["Our DFT code, r²SCAN single point with Bader charges (80 atoms, 54 k-points): 1.7 min on 16 vCPUs (Intel Xeon)."]}}